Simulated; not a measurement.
{"formula": "KBi2CuS4", "space_group": "Cmc2_1", "property": "surface energy and band edges", "of": {"face": "(1 1 0)", "termination": "S, with Bi at 0.18 Å beneath it as cut"}, "method": {"name": "r²SCAN on a slab, with HSE06 for the band edges that are marked so", "program": "dft", "known_error": "In our tests on ten faces, ionisation energies were on average 0.4 eV off in HSE06 and 0.8 in r²SCAN, and up to 1.1 and 1.7 too low (MgO), and seven faces' affinities 0.3 and 0.4 eV off on average, and up to 0.9 and 1.2; the surface energy is untested."}, "notes": ["The cut breaks 7.8 Bi–S (2.75 to 2.92 Å), 5.8 K–S (3.23 to 3.33 Å) and 1.9 Cu–S (2.30 Å) bonds per nm², for the two new faces together.", "The slab is bare and stoichiometric. A learned potential (PET-OMat) chose its cut and starting positions, from which r²SCAN relaxed it, with its middle held. A reconstruction may have been missed.", "The remaining notes are on the crystal's structure and ground state.", "The ground state's two gaps alone don't show whether spin–orbit coupling has inverted the bands.", "r²SCAN puts Cu's and Ag's filled d levels too high, so such a compound's gap is typically 0.6 to 1.1 eV too narrow, and can close.", "With spin–orbit coupling a gap in r²SCAN is usually too narrow, unless the bands are inverted, so it needn't be nearer the real one than the gap without."], "caution": "Some of these results are doubtful; see the notes after them.", "structure": {"cell": {"a": 4.022, "b": 13.821, "c": 14.33}, "sites": [["K", "4a", 0, 0.1112, 0], ["Bi", "4a", 0, 0.3493, 0.2098], ["Bi", "4a", 0, 0.3817, 0.827], ["Cu", "4a", 0, 0.1486, 0.5262], ["S", "4a", 0, 0.0158, 0.78], ["S", "4a", 0, 0.2546, 0.373], ["S", "4a", 0, 0.2671, 0.6431], ["S", "4a", 0, 0.4289, 0.0065]], "relaxed_in": "r²SCAN", "starting_structure": "a measured one from the Crystallography Open Database", "slab": {"atoms": 80, "thickness_A": 19.3, "surface_cell": {"a": 7.2, "b": 14.33, "gamma": 90.0}}}, "values": {"surface_energy_J_per_m2": 0.33, "ionisation_energy_eV": 4.35, "electron_affinity_eV": 3.47, "ionisation_energy_hse06_eV": 4.94, "electron_affinity_hse06_eV": 3.44, "gap_at_face_eV": 0.88, "tensile_surface_stress_averaged_over_directions_N_per_m": 0.0, "outer_atoms_move_out_from_slab_middle_A": {"S": 0.01}}, "ground_state": {"method": "r²SCAN", "program": "dft", "energy_above_hull_meV_per_atom": 1, "magnetic_order": "none"}, "notes_on_the_results": {"notes": ["The values leave out spin–orbit coupling, which takes the crystal's gap from 0.88 to 0.30 eV, and can move both band edges. If it inverts the bands, the real face may have states that cross the gap.", "Another cut of this face gives 0.42 J/m²."]}, "run_times": {"this_property": ["The learned potential PET-OMat, first guess at the structure, which DFT may not use (16 atoms): 11 s on 4 vCPUs (AMD EPYC).", "The learned potential PET-OMat, screening and relaxations of candidate slabs, 4 runs (at most 128 atoms): from 47 s (1 face) to 7.0 min (13 faces) on 16 vCPUs, summing to 10 min.", "r²SCAN relaxation in a fixed cell, 12 runs (cell with vacuum): from 76 s (64 atoms, 6 k-points, 9 steps) to 5.5 min (144 atoms, 4 k-points, 9 steps) on 16 vCPUs, summing to 36 min.", "r²SCAN single point, 6 runs: from 37 s (16 atoms, 96 k-points) to 7.6 min (64 atoms, 8 k-points, cell with vacuum) on 4 vCPUs, summing to 13 min.", "r²SCAN single point, 21 runs: from 24 s (48 atoms, 8 k-points, cell with vacuum) to 3.9 min (144 atoms, 6 k-points, cell with vacuum) on 16 vCPUs, summing to 33 min.", "r²SCAN single point with band energies, 6 runs (cell with vacuum): from 2.6 min (80 atoms, 8 k-points, bands at 14 k-points) to 12 min (144 atoms, 6 k-points, bands at 12 k-points) on 16 vCPUs, summing to 35 min.", "r²SCAN single point with band energies, 2 runs (16 atoms, bands at 1 k-point): 30 s (40 k-points) and 35 s (54 k-points) on 4 vCPUs (Intel Xeon).", "HSE06 single point (16 atoms, 40 k-points): 45 s on 32 vCPUs (Intel Xeon).", "HSE06 single point, 6 runs (cell with vacuum): from 4.1 min (48 atoms, 6 k-points) to 13 min (96 atoms, 4 k-points) on 16 vCPUs, summing to 46 min.", "Together these used 44 vCPU-hours.", "These runs were for 8 cuts of its faces together."]}}